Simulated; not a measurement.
{"formula": "Ba3Ge2As4", "space_group": "C2/c", "property": "orbital make-up of the electronic states", "method": {"name": "r²SCAN+rVV10, with Löwdin's projections of the states", "program": "our DFT code", "known_error": "In our tests on 61 crystals, our DFT code and VASP agreed within 0.05 eV on a centre and 1 point on a share nine times in ten, but another choice of orbitals often changes a share by 10 to 60% of itself, and typically moves a centre by 0.1 eV, or by 0.3 for an early metal's d and 0.7 for a metal's p."}, "notes": ["Our DFT code projects the states on free atoms' orbitals, made orthogonal by Löwdin's method, and our own script averages over energy, so counts and shares are approximate.", "A shell's centre is the mean energy of the middle 80% of its filled states, over all its element's atoms, and its marks are the means around their 10% and 90% points. Its count includes its share of the bonds, so a formally empty shell has one too.", "Energies are from the valence-band top, and states are counted down to −17 eV. A shell may have gaps between its marks, so its centre is a mean and needn't be a level. Weight in a distant band can pull a mark far out, and the centre too.", "The shares of the highest filled and the lowest empty state are means over any states that are degenerate with them. Those within 0.3 eV can differ, since a flatter band nearby can outweigh that state.", "The rest of the states lies in shells that aren't named, such as most elements' outer s, or in no orbital, as between the atoms. Most metals' empty p shells aren't projected on, so their neighbours' counts and shares take in part of that weight.", "The empty d shell of Ba is projected on for the shares, and not for the counts.", "The d shell of Ba is wide enough to take in part of the neighbours' states, so its weight in the filled states can be too high.", "These states are calculated without spin–orbit coupling, which would split Ba 5p."], "caution": "The crystal's structure or ground state is in some doubt; see the notes after the results.", "structure": {"cell": {"a": 9.673, "b": 17.657, "c": 7.741, "beta": 122.19}, "sites": [["Ba", "4e", 0, 0.0585, 0.25], ["Ba", "4e", 0, 0.566, 0.25], ["Ba", "4e", 0, 0.8115, 0.25], ["Ge", "8f", 0.1519, 0.3212, 0.3439], ["As", "8f", 0.2449, 0.4324, 0.2529], ["As", "8f", 0.2451, 0.1974, 0.2858]], "relaxed_in": "r²SCAN+rVV10", "starting_structure": "a calculated one from the Open Quantum Materials Database"}, "values": {"filled_shells": {"Ba 5p": {"electrons_per_atom": 6.0, "centre_eV": -13.02, "lower_mark_eV": -13.3, "upper_mark_eV": -12.3}, "Ge 4s": {"electrons_per_atom": 1.4, "centre_eV": -8.69, "lower_mark_eV": -12.1, "upper_mark_eV": -4.7}, "Ge 4p": {"electrons_per_atom": 2.5, "centre_eV": null, "lower_mark_eV": null, "upper_mark_eV": -1.5}, "As 4s": {"electrons_per_atom": 1.7, "centre_eV": -9.67, "lower_mark_eV": -12.3, "upper_mark_eV": -5.9}, "As 4p": {"electrons_per_atom": 4.3, "centre_eV": -1.51, "lower_mark_eV": -4.9, "upper_mark_eV": -0.4}}, "shares_within_0.3_eV_of_the_valence_band_top_percent": {"As 4p": 73, "Ba 5d": 14, "Ge 4p": 4, "Ge 4s": 4, "the rest": 5}, "shares_within_0.3_eV_of_the_conduction_band_bottom_percent": {"Ba 5d": 55, "As 4p": 19, "Ge 4p": 10, "Ge 4s": 10, "As 4s": 1, "the rest": 5}, "shares_of_the_highest_filled_state_percent": {"As 4p": 90, "Ba 5d": 5, "Ge 4p": 1, "the rest": 4}, "shares_of_the_lowest_empty_state_percent": {"Ba 5d": 63, "As 4p": 13, "Ge 4p": 11, "Ge 4s": 6, "As 4s": 1, "the rest": 5}}, "ground_state": {"method": "r²SCAN+rVV10", "program": "our DFT code", "energy_above_hull_meV_per_atom": 0, "magnetic_order": "none"}, "notes_on_the_results": {"notes": ["Part of Ge 4p lies far down, among the s bands, which pull its lower mark down to −10.3 eV, and can pull its centre too, which comes out at −4.10 eV, so neither is given as a value.", "The highest energy at which Ba 5p holds most of the states is −12.70 eV, and the next band begins 0.40 eV above that.", "The remaining notes are on the crystal's structure and ground state.", "At its size, the gap in r²SCAN+rVV10 is typically 20 to 40% too narrow, by our tests, and can be under half the real one."]}, "run_times": {"this_property": ["Our DFT code, r²SCAN+rVV10 single point with density of states, 2 runs (18 atoms, 5×5×5 k-mesh, 8×8×8 k-mesh for the density of states): 2.0 to 2.5 min each on 16 vCPUs (AMD EPYC).", "Of these, the runs added for the analysis of the shells (methods run: r²SCAN+rVV10) used 40 vCPU-minutes.", "Of these, the runs added for the analysis of the band edges (methods run: r²SCAN+rVV10) used 32 vCPU-minutes.", "A calculation may also rest on runs that weren't added for it."]}}